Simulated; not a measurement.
{"formula": "Ba5Ir2", "space_group": "C2/c", "property": "orbital make-up of the electronic states", "method": {"name": "r²SCAN, with Löwdin's projections of the states", "program": "our DFT code", "known_error": "In our tests on 61 crystals, our DFT code and VASP agreed within 0.05 eV on a centre and 1 point on a share nine times in ten, but another choice of orbitals often changes a share by 10 to 60% of itself, and typically moves a centre by 0.1 eV, or by 0.3 for an early metal's d and 0.7 for a metal's p."}, "notes": ["Our DFT code projects the states on free atoms' orbitals, made orthogonal by Löwdin's method, and our own script averages over energy, so counts and shares are approximate.", "A shell's centre is the mean energy of the middle 80% of its filled states, over all its element's atoms, and its marks are the means around their 10% and 90% points. Its count includes its share of the bonds, so a formally empty shell has one too.", "Energies are from the Fermi level, and states are counted down to −12 eV, or −17 for Ba 5p. A shell may have gaps between its marks, so its centre is a mean and needn't be a level. Weight in a distant band can pull a mark far out, and the centre too.", "Densities of states are of both spins, and are converged to about 5%, except beside narrow peaks and in dips. Those at the Fermi level are averaged over about 0.1 eV, so beside a steep edge they take in its tail.", "The rest of the states lies in shells that aren't named, such as most elements' outer s, or in no orbital, as between the atoms. Most metals' empty p shells aren't projected on, so their neighbours' counts and shares take in part of that weight.", "The empty d shell of Ba is projected on for the shares, and not for the counts.", "The d shell of Ba is wide enough to take in part of the neighbours' states, so its weight at the Fermi level can be too high.", "These states are calculated without spin–orbit coupling, which would split Ba 5p and Ir 5d."], "values": {"filled_shells": {"Ba 5p": {"electrons_per_atom": 6.0, "centre_eV": -13.96, "lower_mark_eV": -14.4, "upper_mark_eV": -13.6}, "Ir 5d": {"electrons_per_atom": 8.8, "centre_eV": -1.71, "lower_mark_eV": -2.0, "upper_mark_eV": -1.4}}, "states_at_the_fermi_level_per_eV_per_atom": 0.61, "mean_states_per_eV_per_atom_in_ranges_from_the_fermi_level": {"−1.5 to 0 eV": 0.78, "−0.3 to 0 eV": 0.76, "0 to 0.3 eV": 0.62, "0 to 1.5 eV": 0.98}, "shares_at_the_fermi_level_percent": {"Ba 5d": 64, "Ir 5d": 10, "the rest": 26}, "states_at_the_fermi_level_per_eV_per_atom_of_its_element": {"Ba 5d": 0.54, "Ir 5d": 0.22}}, "structure": {"cell": {"a": 17.604, "b": 7.409, "c": 8.203, "beta": 94.04}, "sites": [["Ba", "4e", 0, 0.0479, 0.25], ["Ba", "8f", 0.0888, 0.4035, 0.9087], ["Ba", "8f", 0.2128, 0.0725, 0.3352], ["Ir", "8f", 0.1088, 0.2255, 0.5768]], "relaxed_in": "r²SCAN", "starting_structure": "a calculated one, made by putting other elements into a structure from the Materials Project or the Crystallography Open Database and relaxing it with the learned potential PET-OMat"}, "ground_state": {"method": "r²SCAN", "program": "our DFT code", "energy_above_hull_meV_per_atom": 70, "magnetic_order": "none"}, "notes_on_the_results": {"notes": ["Within 1.5 eV of the Fermi level the density of states, per eV and atom and averaged over about 0.1 eV, is highest (3.56) at the lower end of that range. Within 1.5 eV of the Fermi level it is lowest (0.036) at −1.10 eV."]}, "run_times": {"this_property": ["Our DFT code, r²SCAN single point with density of states, 2 runs (14 atoms, 5×5×5 k-mesh, 800-point k-mesh for the density of states): 90 to 97 s each on 16 vCPUs (AMD EPYC).", "Of these, the runs added for the analysis of the shells (methods run: r²SCAN) used 24 vCPU-minutes.", "Of these, the runs added for the analysis of the Fermi level (methods run: r²SCAN) used 26 vCPU-minutes.", "A calculation may also rest on runs that weren't added for it."]}}